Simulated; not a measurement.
{"material": "amorphous SiO₂/largely crystalline HfO₂ with an oxide layer of 75% Al and 25% V", "family": "dipole layers between amorphous silica and largely crystalline hafnia", "design": {"dopant": "V", "codopant": "Al", "share": 75}, "added_cations_1e14_per_cm2": {"Al": 5.44, "V": 1.81}, "method": "Learned potentials made this structure. NEP89 quenched the two films, and PET-MAD relaxed them, and then, with every mass set to 25 u, melted the middle of the stack at 5000 K, held it at 3200 K for 4.5 ps, cooled it to 1400 K in 9 ps and then to 100 K, and relaxed it. r²SCAN at 500 eV (PAW, Γ point, dipole correction) then relaxed it for up to 12 steps, towards 0.12 eV/Å. Atoms tagged 0 stayed where the potentials put them, and those tagged 2 moved as one body. The undoped stacks' and crystalline oxides' values were calculated beforehand in the DFT code, with the same PAW files. A threshold shift is the vacuum step of a blank, which is the same stack with a layer of HfO₂, less this stack's.", "check_against_measurements": "This method missed its check: for six elements, differences between mean shifts were 0.32 V off, where 0.25 was allowed and predicting no change gives 0.44. That supports a large change's direction, and not its size. The other quantities are unchecked. Measured with Al alone, in other stacks: +40 mV for each 10¹⁴/cm² (Suarez-Segovia et al., IEEE Electron Device Letters), and +0.12 V for 0.56 nm of its oxide (Zheng et al., IEEE Transactions on Electron Devices, 2022). No measured shift was compared for V.", "limits": "There is no silicon channel, gate metal or fixed charge, and the layer was put at the interface by hand. The potentials have no explicit long-range electrostatics. PET-MAD's energies favour large dipoles more than r²SCAN's do, so it probably exaggerates differences between layers. The slab's free faces can set its gap. The melt's height is fixed by an assumed volume for each oxide, which the added thickness mostly repeats.", "note": "This is one small glass. Its step scatters from glass to glass by 0.6 to 1.2 V, depending on the layer, so only the mean of many is a prediction. A state's shares are as the DFT code divides it among the atoms, and another division would give other shares.", "zero_of_the_shifts": "The blank only adds HfO₂ to HfO₂, which should shift nothing, yet its vacuum step lies 0.26 ± 0.05 V from that of the stack with no layer, for an unknown cause. So the zero of these shifts is unsure by about that much, and those from the blank were mostly more negative than the measured ones.", "threshold_shift_of_all_cells_V": {"mean": 0.284, "standard_error": 0.077, "cells": 127, "mean_from_the_stack_with_no_layer": 0.555}, "r2SCAN": {"vacuum_step_hafnia_less_silica_eV": -1.736, "slab_gap_eV": 2.432, "highest_filled_state_shares": {"Si": 0.0, "O": 0.95, "Hf": 0.03, "Al": 0.01, "V": 0.0}, "lowest_empty_state_shares": {"Si": 0.01, "O": 0.29, "Hf": 0.0, "Al": 0.01, "V": 0.69}, "threshold_shift_V": -0.286, "largest_force_left_eV_per_angstrom": 0.115, "dopants": {"Al": {"effective_coordination_number": 4.02, "oxygen_bond_angstrom": 1.778, "share_of_its_oxygens_on_Si": 0.22, "share_of_its_oxygens_on_Hf": 0.61}, "V": {"effective_coordination_number": 3.86, "oxygen_bond_angstrom": 1.71, "share_of_its_oxygens_on_Si": 0.38, "share_of_its_oxygens_on_Hf": 0.25}}, "Si_O_Si_bridges": 43, "oxygens_on_one_Si": 10, "O_O_bonds": 0}, "structure_from_the_learned_potentials": {"cell_angstrom": [10.5, 10.5, 29.0], "elements": "Si O Si O Si O Si Si O O O Si O Si O O O Si O O O O Si O Si O O O O Si O O O O O O Si Si Si Si Si O O O O O Si O O O O O O O O O Si O O O Si Si O O O Si O Si O O Si Si O O Hf Hf O O Hf O Hf O O O O Hf Hf O Hf O Hf O O Hf O O O O O Hf O Hf O O O O Hf O O O O Hf O O Hf O O Hf Hf O O Hf O Hf Hf O Hf O O O Hf O O O Hf O O O O O O Hf Hf O Al V Al V O Al O O O O O Al O O O O O Al Al O O O", "tags": "0101000011111101111111011001100100101110100001111000001000010100110100101212211221211221122211122111212111112212111122111222121212212212221212221111111111111111111111", "positions_angstrom": [[3.743, 9.258, 7.308], [4.886, 4.502, 10.503], [0.996, 9.025, 6.467], [4.261, 2.146, 11.469], [5.669, 6.847, 7.474], [3.729, 0.395, 7.522], [1.188, 6.043, 6.147], [9.689, 3.949, 5.916], [9.929, 9.179, 12.205], [4.974, 2.473, 14.132], [6.834, 6.046, 14.707], [8.734, 1.228, 9.336], [1.458, 7.419, 10.298], [1.338, 4.207, 11.03], [6.398, 7.084, 8.899], [7.936, 7.767, 13.195], [4.043, 0.261, 13.231], [6.49, 7.149, 13.543], [0.291, 4.665, 9.914], [9.106, 10.387, 10.156], [5.672, 6.523, 12.28], [1.717, 3.865, 15.943], [3.985, 4.706, 6.268], [0.276, 1.115, 11.799], [3.931, 1.915, 13.061], [5.349, 4.508, 5.343], [6.988, 3.467, 7.176], [8.968, 2.479, 10.337], [1.311, 10.148, 18.07], [10.188, 5.199, 8.581], [9.614, 4.097, 7.543], [1.714, 8.178, 19.636], [8.946, 6.193, 8.866], [3.477, 3.138, 6.507], [1.979, 5.455, 11.847], [4.702, 2.614, 8.589], [6.017, 5.093, 11.509], [9.033, 7.848, 12.027], [4.115, 3.118, 10.131], [4.295, 1.884, 7.204], [9.718, 2.348, 11.792], [2.595, 9.152, 6.159], [4.532, 5.652, 7.519], [8.241, 4.316, 5.21], [0.747, 9.041, 8.077], [2.5, 3.414, 10.186], [1.25, 6.91, 11.846], [8.186, 7.87, 10.656], [10.138, 6.661, 12.08], [8.18, 1.117, 6.172], [0.695, 7.567, 5.8], [9.844, 1.242, 8.182], [0.072, 10.287, 5.978], [0.232, 5.026, 5.33], [1.34, 9.91, 10.356], [2.716, 5.594, 5.743], [6.854, 4.629, 6.025], [5.634, 1.477, 6.392], [7.288, 1.22, 8.583], [6.381, 4.117, 12.69], [9.772, 1.103, 6.53], [10.436, 10.237, 11.093], [5.046, 8.304, 6.971], [3.22, 8.6, 8.701], [7.337, 5.361, 10.633], [7.702, 6.641, 9.736], [6.85, 6.189, 6.535], [1.715, 8.703, 9.349], [0.929, 5.877, 7.758], [10.278, 2.436, 5.732], [1.608, 2.458, 15.025], [7.044, 1.832, 7.087], [8.244, 4.608, 17.401], [3.029, 2.992, 21.777], [6.169, 3.928, 14.637], [1.78, 6.484, 23.363], [5.883, 4.739, 23.787], [9.546, 8.372, 20.106], [2.792, 10.026, 19.656], [0.634, 4.735, 23.79], [1.781, 2.986, 23.363], [3.085, 9.175, 15.337], [8.278, 2.986, 21.778], [4.212, 8.352, 20.141], [9.452, 1.113, 20.162], [9.692, 8.234, 22.259], [7.03, 2.987, 23.364], [1.698, 4.594, 19.506], [2.848, 3.042, 19.72], [0.636, 8.235, 23.784], [4.443, 8.238, 22.259], [5.557, 9.988, 21.974], [4.144, 9.964, 18.136], [5.381, 4.769, 18.199], [1.602, 1.447, 19.571], [0.636, 1.237, 23.786], [8.277, 6.49, 21.777], [6.886, 1.18, 19.946], [0.285, 3.535, 12.069], [5.417, 8.214, 18.541], [3.076, 4.74, 23.735], [8.076, 6.287, 19.613], [0.306, 6.483, 21.974], [5.385, 0.105, 15.627], [9.223, 6.941, 18.069], [8.044, 8.343, 16.066], [8.049, 9.925, 19.745], [6.927, 8.166, 19.879], [0.308, 2.987, 21.973], [3.027, 9.986, 21.776], [5.268, 4.536, 16.275], [9.693, 4.735, 22.26], [4.168, 4.782, 20.114], [6.632, 6.593, 17.894], [0.199, 8.259, 18.277], [4.157, 1.136, 20.139], [8.327, 1.24, 23.735], [1.779, 9.985, 23.36], [8.167, 6.381, 16.366], [0.769, 8.766, 15.994], [7.963, 3.268, 15.167], [9.693, 1.237, 22.259], [5.885, 1.237, 23.789], [7.029, 6.488, 23.362], [5.471, 1.189, 18.514], [3.078, 8.237, 23.734], [2.688, 6.3, 19.607], [3.077, 1.239, 23.728], [4.159, 6.527, 18.221], [8.324, 4.738, 23.732], [4.443, 4.738, 22.26], [9.322, 4.707, 20.153], [8.328, 8.237, 23.735], [8.277, 9.988, 21.778], [8.2, 3.027, 19.631], [5.557, 2.987, 21.975], [3.028, 6.487, 21.777], [5.886, 8.24, 23.786], [8.372, 0.931, 15.875], [0.304, 9.986, 21.973], [4.278, 2.907, 18.282], [4.445, 1.237, 22.258], [7.031, 9.987, 23.364], [5.556, 6.489, 21.972], [1.892, 10.113, 16.377], [4.598, 9.754, 14.533], [8.31, 2.894, 16.866], [1.195, 5.535, 16.222], [9.572, 2.395, 18.04], [1.8, 8.02, 14.718], [8.568, 1.999, 12.843], [0.059, 2.26, 14.757], [5.527, 8.346, 14.099], [1.347, 6.464, 17.738], [6.869, 2.55, 17.87], [8.911, 1.892, 14.504], [6.826, 4.619, 19.692], [1.796, 7.89, 13.003], [2.137, 1.247, 15.963], [10.133, 5.846, 15.684], [2.48, 2.449, 13.62], [0.038, 1.032, 18.714], [8.083, 9.936, 16.701], [9.341, 10.018, 18.069], [2.229, 6.394, 15.217], [6.725, 9.952, 17.969]]}, "structure_after_r2SCAN": {"cell_angstrom": [10.5, 10.5, 29.0], "elements": "Si O Si O Si O Si Si O O O Si O Si O O O Si O O O O Si O Si O O O O Si O O O O O O Si Si Si Si Si O O O O O Si O O O O O O O O O Si O O O Si Si O O O Si O Si O O Si Si O O Hf Hf O O Hf O Hf O O O O Hf Hf O Hf O Hf O O Hf O O O O O Hf O Hf O O O O Hf O O O O Hf O O Hf O O Hf Hf O O Hf O Hf Hf O Hf O O O Hf O O O Hf O O O O O O Hf Hf O Al V Al V O Al O O O O O Al O O O O O Al Al O O O", "tags": "0101000011111101111111011001100100101110100001111000001000010100110100101212211221211221122211122111212111112212111122111222121212212212221212221111111111111111111111", "positions_angstrom": [[3.743, 9.258, 7.308], [4.862, 4.216, 10.73], [0.996, 9.025, 6.467], [4.367, 1.704, 11.338], [5.669, 6.847, 7.474], [3.729, 0.395, 7.522], [1.188, 6.043, 6.147], [9.689, 3.949, 5.916], [9.876, 9.058, 12.213], [5.359, 1.962, 13.881], [7.158, 5.447, 14.706], [8.73, 1.155, 9.334], [1.522, 7.249, 10.176], [1.333, 4.005, 10.983], [6.398, 7.084, 8.899], [8.123, 7.39, 13.289], [4.465, -0.302, 13.179], [6.745, 6.677, 13.705], [0.325, 4.513, 9.846], [9.106, 10.271, 10.097], [5.824, 6.146, 12.471], [2.076, 3.183, 15.821], [3.985, 4.706, 6.268], [0.288, 0.979, 11.736], [4.234, 1.351, 12.934], [5.349, 4.508, 5.343], [6.988, 3.467, 7.176], [8.917, 2.354, 10.403], [1.705, 9.335, 18.049], [10.188, 5.199, 8.581], [9.614, 4.097, 7.543], [2.128, 7.307, 19.539], [8.946, 6.193, 8.866], [3.477, 3.138, 6.507], [2.027, 5.255, 11.74], [4.702, 2.614, 8.589], [6.133, 4.803, 11.542], [9.081, 7.661, 12.039], [4.13, 2.875, 10.178], [4.295, 1.884, 7.204], [9.716, 2.188, 11.819], [2.595, 9.152, 6.159], [4.532, 5.652, 7.519], [8.241, 4.316, 5.21], [0.747, 9.041, 8.077], [2.509, 3.126, 10.26], [1.331, 6.716, 11.71], [8.11, 7.721, 10.756], [10.217, 6.519, 11.933], [8.18, 1.117, 6.172], [0.695, 7.567, 5.8], [9.844, 1.242, 8.182], [0.072, 10.287, 5.978], [0.232, 5.026, 5.33], [1.322, 9.719, 10.413], [2.716, 5.594, 5.743], [6.854, 4.629, 6.025], [5.634, 1.477, 6.392], [7.288, 1.22, 8.583], [6.772, 3.776, 12.555], [9.772, 1.103, 6.53], [10.402, 10.091, 11.076], [5.046, 8.304, 6.971], [3.22, 8.6, 8.701], [7.259, 5.208, 10.477], [7.665, 6.563, 9.732], [6.85, 6.189, 6.535], [1.718, 8.608, 9.322], [0.929, 5.877, 7.758], [10.278, 2.436, 5.732], [1.902, 1.754, 14.969], [7.044, 1.832, 7.087], [8.631, 3.858, 17.573], [3.425, 2.104, 21.725], [6.646, 3.296, 14.464], [2.176, 5.595, 23.312], [6.279, 3.85, 23.735], [9.981, 7.571, 20.045], [3.194, 9.161, 19.609], [1.03, 3.846, 23.738], [2.177, 2.098, 23.312], [3.342, 8.6, 15.231], [8.674, 2.097, 21.726], [4.602, 7.438, 20.093], [9.845, 0.247, 20.121], [10.088, 7.346, 22.207], [7.426, 2.098, 23.312], [2.114, 3.769, 19.395], [3.243, 2.2, 19.656], [1.032, 7.346, 23.732], [4.839, 7.35, 22.207], [5.953, 9.099, 21.922], [4.544, 9.062, 18.107], [5.823, 3.851, 18.127], [1.983, 0.618, 19.54], [1.031, 0.348, 23.734], [8.673, 5.601, 21.725], [7.271, 0.294, 19.85], [0.276, 3.394, 12.067], [5.818, 7.334, 18.498], [3.472, 3.851, 23.684], [8.483, 5.352, 19.532], [0.702, 5.594, 21.922], [5.457, -0.277, 15.776], [9.635, 6.116, 18.035], [8.503, 7.52, 16.061], [8.444, 9.052, 19.683], [7.337, 7.303, 19.817], [0.704, 2.098, 21.921], [3.423, 9.097, 21.724], [5.804, 3.722, 16.186], [10.089, 3.846, 22.208], [4.567, 3.893, 20.067], [7.025, 5.741, 17.856], [0.586, 7.441, 18.224], [4.558, 0.269, 20.062], [8.723, 0.351, 23.683], [2.175, 9.096, 23.309], [8.535, 5.592, 16.357], [1.055, 8.066, 15.935], [8.37, 2.624, 15.25], [10.089, 0.348, 22.208], [6.281, 0.348, 23.737], [7.425, 5.599, 23.31], [5.848, 0.321, 18.403], [3.473, 7.348, 23.682], [3.13, 5.447, 19.555], [3.473, 0.35, 23.677], [4.575, 5.634, 18.16], [8.72, 3.849, 23.68], [4.839, 3.849, 22.208], [9.723, 3.809, 20.12], [8.724, 7.349, 23.684], [8.673, 9.1, 21.726], [8.561, 2.151, 19.623], [5.952, 2.098, 21.923], [3.424, 5.598, 21.725], [6.282, 7.351, 23.734], [8.678, 0.102, 15.716], [0.7, 9.097, 21.922], [4.651, 2.048, 18.191], [4.841, 0.348, 22.206], [7.427, 9.098, 23.313], [5.952, 5.6, 21.92], [2.142, 9.42, 16.333], [4.876, 9.288, 14.608], [8.666, 2.214, 16.912], [1.548, 4.848, 16.027], [9.916, 1.55, 17.998], [2.056, 7.435, 14.593], [8.65, 1.705, 12.916], [0.371, 1.554, 14.632], [5.873, 7.863, 14.44], [1.745, 5.677, 17.549], [7.216, 1.784, 17.854], [9.21, 1.217, 14.478], [7.188, 3.744, 19.714], [1.907, 7.629, 12.9], [2.352, 0.57, 15.975], [10.438, 5.044, 15.589], [2.796, 1.753, 13.594], [0.419, 0.217, 18.681], [8.507, 9.141, 16.628], [9.739, 9.224, 18.0], [2.468, 5.771, 14.94], [7.125, 9.097, 17.866]]}, "run_times": ["melt and quench of 2 cells with the learned potential PET-MAD, 64 runs (166 atoms): 2,394 to 5,449 s each on 4 vCPUs (AMD EPYC, Intel Xeon).", "r²SCAN relaxation, 128 runs (166 atoms): 111 to 646 s each on 16 vCPUs (AMD EPYC, Intel Xeon).", "HSE06 single point, 4 runs (166 atoms): 408 to 1,117 s each on 16 vCPUs (AMD EPYC, Intel Xeon)."]}